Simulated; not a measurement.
{"formula": "CaB2O4", "space_group": "Cc", "property": "electric field gradients and quadrupole couplings", "method": {"name": "r²SCAN", "program": "dft", "known_error": "In our tests on 74 crystals, 83 quadrupole couplings of various elements lay typically 10% from the measured ones, and within 25% four times in five, though small ones can be far off."}, "notes": ["The gradients are for atoms at rest. Vzz is the tensor's principal value of largest size. A coupling is the size of eQVzz/h, for the isotope's tabulated quadrupole moment Q (Stone, IAEA, INDC(NDS)-0833, 2021). A site's number counts its element's sites in the structure's order.", "The remaining notes are on the crystal's structure and ground state.", "The gap in r²SCAN is typically 20 to 30% too narrow, by our tests."], "caution": "Some of these results are doubtful; see the notes after them.", "structure": {"cell": {"a": 5.143, "b": 11.833, "c": 4.766, "beta": 106.95}, "sites": [["Ca", "4a", 0, 0.1532, 0], ["B", "4a", 0.0752, 0.4795, 0.9077], ["B", "4a", 0.2886, 0.1348, 0.5936], ["O", "4a", 0.086, 0.209, 0.5276], ["O", "4a", 0.2381, 0.4904, 0.7063], ["O", "4a", 0.3321, 0.0576, 0.8182], ["O", "4a", 0.4611, 0.1344, 0.4152]], "relaxed_in": "r²SCAN", "starting_structure": "a calculated one from the Open Quantum Materials Database"}, "values": {"sites": {"Ca": {"Vzz_1e21_V_per_m2": -2.85, "asymmetry": 0.59, "isotope": "43Ca", "quadrupole_coupling_size_MHz": 2.81, "highest_NQR_line_MHz": 0.58}, "B1": {"Vzz_1e21_V_per_m2": 0.46, "asymmetry": 0.92, "Vzz_axis": "towards a neighbouring O", "isotope": "11B", "quadrupole_coupling_size_MHz": 0.449, "highest_NQR_line_MHz": 0.254}, "B2": {"Vzz_1e21_V_per_m2": 2.52, "asymmetry": 0.53, "Vzz_axis": "at 90° to its shortest bond (to O)", "isotope": "11B", "quadrupole_coupling_size_MHz": 2.47, "highest_NQR_line_MHz": 1.29}, "O1": {"Vzz_1e21_V_per_m2": -4.2, "asymmetry": 0.46, "isotope": "17O", "quadrupole_coupling_size_MHz": 2.6, "highest_NQR_line_MHz": 0.75}, "O2": {"Vzz_1e21_V_per_m2": 8.04, "asymmetry": 0.78, "isotope": "17O", "quadrupole_coupling_size_MHz": 4.98, "highest_NQR_line_MHz": 1.37}, "O3": {"Vzz_1e21_V_per_m2": 8.49, "asymmetry": 0.27, "isotope": "17O", "quadrupole_coupling_size_MHz": 5.25, "highest_NQR_line_MHz": 1.55}, "O4": {"Vzz_1e21_V_per_m2": 6.84, "asymmetry": 0.59, "isotope": "17O", "quadrupole_coupling_size_MHz": 4.24, "highest_NQR_line_MHz": 1.2}}}, "ground_state": {"method": "r²SCAN", "program": "dft", "energy_above_hull_meV_per_atom": 94, "magnetic_order": "none"}, "notes_on_the_results": {"notes": ["By Löwdin's projections, B1's p orbital along the axis of Vzz holds 0.57 electrons, and the two across it 0.59 each on average; B2's p orbital along the axis of Vzz holds 0.57 electrons, and the two across it 0.65 each on average. These counts move charge from anions to cations, so they compare only between sites with like neighbours, and to about 0.03 electron. In our tests an imbalance of under 0.2 electron followed the gradient poorly.", "Where the asymmetry is near 1, Vzz's sign and axis say little.", "The remaining notes are on the crystal's structure and ground state.", "The crystal lies 94 meV per atom above another structure of this formula, a measured one (COD 9009534) in space group Pccn."]}, "run_times": {"this_property": ["r²SCAN single point with electric field gradients (14 atoms, 320 k-points): 8 s on 16 vCPUs (Intel Xeon).", "r²SCAN single point (14 atoms, 320 k-points): 12 s on 16 vCPUs (Intel Xeon).", "Together these used 5.3 vCPU-minutes."]}}